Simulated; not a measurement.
{"formula": "CoNiPdPt", "space_group": "I-4m2", "property": "orbital make-up of the electronic states", "method": {"name": "r²SCAN, with Löwdin's projections of the states", "program": "our DFT code", "known_error": "In our tests on 61 crystals, our DFT code and VASP agreed within 0.05 eV on a centre and 1 point on a share nine times in ten, but another choice of orbitals often changes a share by 10 to 60% of itself, and typically moves a centre by 0.1 eV, or by 0.3 for an early metal's d and 0.7 for a metal's p."}, "notes": ["Our DFT code projects the states on free atoms' orbitals, made orthogonal by Löwdin's method, and our own script averages over energy, so counts and shares are approximate.", "The values leave out spin–orbit coupling.", "The remaining notes are on the crystal's structure and ground state.", "r²SCAN puts the magnetic metals Cr, Fe and Co too low in energy beside many of their compounds, so one that has been made can seem unstable, most of all where that element is among its competing phases.", "r²SCAN can give a metal moments that are too large, or that the real one lacks, and can choose the wrong order."], "structure": {"cell": {"a": 3.893, "c": 6.981}, "sites": [["Co", "2a", 0, 0, 0], ["Ni", "2b", 0, 0, 0.5], ["Pd", "2c", 0, 0.5, 0.25], ["Pt", "2d", 0, 0.5, 0.75]], "relaxed_in": "r²SCAN", "starting_structure": "a calculated one from the Alexandria database"}, "values": {"filled_shells": null, "shares_at_the_fermi_level_percent": null}, "ground_state": {"method": "r²SCAN", "program": "our DFT code", "energy_above_hull_meV_per_atom": 25, "magnetic_order": "ferromagnetic"}, "notes_on_the_results": {"notes": ["A run for this analysis departs from the ground state's: the energy differs by over 25 meV per atom. So one of the two isn't converged, or they are in different states. For that reason its figures, which follow, don't count as the crystal's values. Filled states per atom, of the shells that this analysis covers, with their centre, and in brackets their mean energies around the 10% and the 90% mark: Co 3d, 7.6 electrons at −2.65 eV (−5.00 to −0.52); Ni 3d, 8.7 electrons at −2.00 eV (−4.27 to −0.66); Pd 4d, 9.3 electrons at −3.46 eV (−5.60 to −1.26); Pt 5d, 9.0 electrons at −3.64 eV (−5.62 to −1.13). Energies are from the Fermi level, and states are counted down to −12 eV. A shell may have gaps between its marks, and a little weight in a distant band can pull either one far out.", "A run for this analysis departs from the ground state's: the energy differs by over 25 meV per atom. So one of the two isn't converged, or they are in different states. For that reason its figures, which follow, don't count as the crystal's values. States at the Fermi level, per eV and per atom of each element: Co 3d 0.866, Ni 3d 1.097, Pd 4d 0.335 and Pt 5d 0.352. So the states there are 29% Co 3d, 37% Ni 3d, 11% Pd 4d, 12% Pt 5d and 11% in other orbitals. All the states, of both spins, per eV and atom: 0.742 at the Fermi level. Below it they average 1.045 over 0.3 eV and 1.489 over 1.5 eV, and above it 1.005 and 0.755. Within 1.5 eV of the Fermi level, and averaged over about 0.1 eV, that density is highest (2.35) at −1.05 eV. It is lowest (0.32) at the upper end of that range."]}, "run_times": {"this_property": ["Our DFT code, r²SCAN single point with density of states, 2 runs (4 atoms, 19×19×19 k-mesh for the density of states, spin-polarised): 1.9 min (11×11×11 k-mesh) and 4.0 min (16×16×16 k-mesh) on 16 vCPUs (AMD EPYC)."]}}